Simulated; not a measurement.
{"fragment": "CH3CH(CH3)OH", "formula": "C3H8O", "covered_by": "PF3*, 3 in the cell, or 3.0 a nm²", "face": "Rh(111)", "about": "Part of a network of reactions for the thermal atomic layer deposition of Rh on itself. The slab was cut from the crystal at rev-vdW-DF2's lattice (a = 3.811 Å), and is 6.6 Å thick, with its lowest 50% of atoms held. In rev-vdW-DF2's tests of this slab with Cl, CO and an adatom, a finer k-mesh than the energies' moved an energy of adsorption by up to 0.01 eV (0.6%), a wider cell (where the site was the same) by 0.04 eV (2.1%), and more held layers by 0.06 eV (3.0%), where the percentages are of those energies' mean size. The clean slab has no moment in rev-vdW-DF2, but r²SCAN+rVV10 has a magnetic state that is 3 meV an atom lower, which isn't used.", "method": "Plane-wave PAW DFT in our DFT code. rev-vdW-DF2 made the structures and vibrations, from starts that learned potentials proposed, and r²SCAN+rVV10, optB88-vdW and RPBE are single points on those structures. optB88-vdW is close kin to rev-vdW-DF2, so their agreement shows little. RPBE has no dispersion, so it binds large fragments too weakly, to the slab and to each other. A star marks what is adsorbed. Energies are electronic, with no zero-point energy unless they say so. PET-MAD ran with D3 dispersion. The slab is Rh64, with its lowest 32 atoms held, in a cell of 1.01 nm² by 25 Å, with a dipole correction. Its k-mesh is 2×2 shifted for structures and 3×3 shifted for energies, which are extrapolated from a Gaussian smearing of 0.2 eV. Each energy had a search for lower electronic states. rev-vdW-DF2's also tested for a magnet, and the other methods have spin only where it found one. In a bond or a structure the slab's atoms are marked (s) and the layer's (l), and z is from the slab's highest atom under the layer alone. Atoms count as bonded within 1.22 times the sum of their covalent radii plus 0.1 Å, and hollows of different stacking aren't told apart. Wavenumbers are with the slab held still, so by the reduced mass the stretch of a bond to one of its atoms is too low, by up to about half where that atom is much the lighter. The layer is held still too, so the stretch of a heavy atom's bond to one of its light atoms can be several times too low. The layer's copies are spectators, and whatever the equation names is added to them. Every structure has that same count, which stay whole on the slab but are arranged anew, and its energy is taken against the layer alone, as its own search arranged it, which needn't be the lowest way. What is added can squeeze the spectators into the rest of a small cell, which can cost more than on a wide face at this coverage. Only a metal atom that is added, bare or in a complex, may bond to spectators, and not if one of its ligands is their like. Any other bond to one counts as another species, and so as another step. Whether such a layer would form, or last at a process's temperature, isn't tested here.", "the_layer_alone_in_rev-vdW-DF2": {"copies_by_their_bonds": {"P to 1 Rh": 3}}, "known_errors": ["Against 9 binding energies of H, O and small molecules on Ru, Rh and Ir, derived from measurements, the mean absolute error was 0.33 eV (29% of the mean size) in rev-vdW-DF2, 0.49 (43%) in r²SCAN+rVV10, 0.33 (29%) in optB88-vdW and 0.29 (25%) in RPBE. In rev-vdW-DF2, all of them were too strong. RPBE's error is mostly that of NH₃ and two alkanes, which it binds too weakly or not at all. In rev-vdW-DF2, 7 differences between them of over 0.2 eV (0.61 on average) were 25% off, and 100% had the right sign. So rev-vdW-DF2 missed our pass mark (0.2 eV and 25%, with differences under 50% off and 85% right in sign). Trends between faces are barely tested. No measured case had a halogen, a precursor or a large ligand, or was on Mo or a compound.", "That check is of clean faces. Among spectators only two values were checked, water's binding among O on Ru and CO's barrier to burning among O on Rh (with 0.44 of a layer, against the measured 0.5), and the mean absolute error was 0.18 eV (20% of the mean size) in rev-vdW-DF2, 0.33 (37%) in r²SCAN+rVV10, 0.18 (21%) in optB88-vdW and 0.27 (30%) in RPBE. These are too few for a pass.", "A lower arrangement may exist. A fragment that is no step's reactant has seldom had such a start.", "Of 161 random states and tops on covered faces, a search twice as long from another seed found one lower by over 0.1 eV for 29 (18%), by 1.12 eV at most, and only a higher one for 25. It found one for 1 of the 2 that had none.", "In 14 random cases with no spin in the narrower cells, VASP's r²SCAN+rVV10 gave the saddles' heights over their two ends within 0.008 eV of this program's on average (1.0% of their mean size), and 0.04 eV at worst."], "search": "The learned potential PET-MAD relaxed 56 starts, and then 32 changes to the lowest. Another learned potential relaxed the lowest again. DFT relaxed 5 of the proposed structures.", "reaction": "CH3CH(CH3)OH(g) → CH3CH(CH3)OH*", "its_energy_eV": {"covered": {"rev-vdW-DF2": -0.99, "r²SCAN+rVV10": -1.19, "optB88-vdW": -1.14, "RPBE": 0.09, "range": "1.28 eV, 150% of their mean size (0.20 eV without RPBE)", "signs": "differ, but only by RPBE's"}, "clean": {"rev-vdW-DF2": -0.83, "r²SCAN+rVV10": -1.03, "optB88-vdW": -0.9, "RPBE": 0.06}}, "rise_from_the_clean_face_eV": {"rev-vdW-DF2": -0.17, "r²SCAN+rVV10": -0.16, "optB88-vdW": -0.24, "RPBE": 0.03, "range": "0.27 eV, 180% of their mean size (0.08 eV without RPBE)", "signs": "too near zero to tell"}, "in_rev-vdW-DF2": {"bonded": "O to 1 Rh", "bonded_on_the_clean_face": "O to 1 Rh", "bonds_to_the_slab_Å": {"O11–Rh(s)": [2.22]}, "own_bonds_Å": {"C1–C5": 1.51, "C5–C7": 1.51, "C5–O11": 1.48}, "bader_charge_e": 0.11, "bader_charges_e": {"C1": 0.03, "C5": 0.41, "C7": 0.02, "O11": -1.02}, "work_function_eV": {"the_layer_alone": 5.61, "with_it": 4.92}, "wavenumbers_cm-1": "39 47 73 92 127 184 226 269 368 399 484 505 773 888 907 924 1063 1082 1151 1220 1298 1338 1358 1368 1410 1422 1441 1444 2856 2875 2938 2985 3007 3022 3033 3523", "to_the_nearest_spectators_Å": ["H6–F(l) 2.53", "H12–F(l) 2.64", "H8–F(l) 2.87"], "structure_Å": "C1 0.00 0.00 3.30; H2 0.85 -0.37 3.89; H3 -0.93 -0.15 3.85; H4 -0.06 -0.60 2.37; C5 0.17 1.46 2.96; H6 -0.68 1.82 2.35; C7 0.37 2.37 4.16; H8 0.52 3.41 3.85; H9 -0.53 2.33 4.79; H10 1.23 2.04 4.76; O11 1.37 1.55 2.09; H12 1.75 2.45 2.17; Rh(s) 1.16 1.37 -0.11; F(l) -3.11 1.61 3.03; F(l) 3.07 4.64 2.84; F(l) -0.19 6.04 2.93"}, "run_times": ["a search for a fragment's layers with the learned potential PET-MAD (96 atoms): 1,648 s on 16 vCPUs (AMD EPYC).", "anneals by molecular dynamics, and relaxations with a learned potential, and not DFT (76 atoms): 96 s on one shared H100.", "relaxations with a learned potential, and not DFT, 2 runs (76 to 88 atoms): 1 to 5 s each on one shared H100.", "rev-vdW-DF2 relaxation of a slab in our DFT code, 9 runs (76 to 88 atoms): 60 to 231 s each on 16 vCPUs (AMD EPYC).", "rev-vdW-DF2 single point on a slab in our DFT code, with a search for lower electronic states, 4 runs (76 to 88 atoms): 34 to 455 s each on 16 vCPUs (AMD EPYC).", "a search for a fragment's poses with the learned potential PET-MAD (76 atoms): 473 s on 16 vCPUs (AMD EPYC).", "a search for a fragment's poses among spectators with the learned potential PET-MAD (88 atoms): 319 s on 16 vCPUs (AMD EPYC).", "r²SCAN+rVV10 single point on a slab in our DFT code, with a search for lower electronic states, 2 runs (76 to 88 atoms): 227 to 294 s each on 16 vCPUs (AMD EPYC).", "optB88-vdW single point on a slab in our DFT code, with a search for lower electronic states, 2 runs (76 to 88 atoms): 82 to 96 s each on 16 vCPUs (AMD EPYC).", "RPBE single point on a slab in our DFT code, with a search for lower electronic states, 2 runs (76 to 88 atoms): 60 to 62 s each on 16 vCPUs (AMD EPYC).", "rev-vdW-DF2 force constants of an adsorbate by finite differences in our DFT code, 2 runs (88 atoms): 899 to 976 s each on 16 vCPUs (AMD EPYC)."]}